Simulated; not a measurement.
{"formula": "Ta4CuGe", "space_group": "I422", "property": "optical response and colour of a metal", "method": {"name": "r²SCAN", "program": "dft", "known_error": "In our tests on 21 metals, its reflectance near 633 nm missed the measured one by 4 percentage points in the median, but by 19 to 28 in copper, TiN and AuAl₂, and in an earlier test by 38 in VN."}, "notes": ["The spectrum is that of independent particles, without local fields or spin–orbit coupling. The free electrons' damping isn't calculated, but taken as 0.1 eV. The transitions between bands are smeared by 0.1 eV, and their lifetimes, which would smooth peaks and dips, are left out.", "A reflectance is a flat surface's at normal incidence, and the colour is that of its mirror reflection in daylight. They and ε are means over polarisations. The film is free-standing and has that mean ε, and the sunlight is AM1.5G. The sphere is far smaller than the wavelength, and a value for a range is a mean over photon energy.", "The lowest plasmon is taken as the first energy at which ε₁ rises through zero with an ε₂ under 2, or under 5 if that zero is sharp. The strongest peak of energy loss can lie far higher. Over 8 eV ε₁ often grazes zero, so the plasmon can be many eV wide, and another zero could have counted. Its energy hasn't been tested against measurement."], "values": {"unscreened_plasma_energy_of_free_electrons_eV": 3.51, "least_unscreened_plasma_energy_over_polarisations_eV": 2.78, "polarisation_of_plasmon_and_onset": "along c", "lowest_plasmon_eV": 20.14, "interband_onset_eV": null, "reflectance_percent": {"450 nm": 50, "550 nm": 49, "633 nm": 49, "650 nm": 50}, "permittivity_at_633_nm": {"ε1": 5.8, "ε2": 19}, "interband_ε2": {"0.5 eV": 47, "0.75 eV": 40, "1 eV": 29, "1.25 eV": 31, "1.5 eV": 26, "2 eV": 19, "3 eV": 18, "5 eV": 9.8}, "colour_CIELAB": {"L*": 76, "a*": 1, "b*": -1, "C*": 1}, "sunlight_absorbed_by_an_opaque_piece_percent": 45, "daylight_through_a_10_nm_film_percent": 23, "width_of_hyperbolic_range_eV": 0.0, "absorption_of_a_small_sphere_in_water_um2_per_um3": {"400 to 700 nm": 12, "700 to 1350 nm": 4.8}, "mean_interband_ε2_from_800_to_2500_nm": 34}, "structure": {"cell": {"a": 6.235, "c": 5.023}, "sites": [["Ta", "8j", 0.1574, 0.6574, 0.25], ["Cu", "2a", 0, 0, 0], ["Ge", "2b", 0, 0, 0.5]], "relaxed_in": "r²SCAN", "starting_structure": "a guess, made by putting other elements into another crystal's structure, and relaxing or resizing it with learned potentials"}, "ground_state": {"method": "r²SCAN", "program": "dft", "energy_above_hull_meV_per_atom": 0, "magnetic_order": "none"}, "notes_on_the_results": {"notes": ["The free electrons' plasma energy is 3.51 eV (2.8 across c and 4.6 along c). The plasmon is given for light polarised along c, where the crystal conducts best. That polarisation's ε₁ first rises through zero at 1.89 eV, but with an ε₂ of 15 that is too damped to count as a plasmon. The lowest zero that is sharp, or has little loss, is the plasmon at 20.14 eV.", "For light polarised along c, the ε₂ of the transitions between bands is already over 1 at 0.3 eV, the lowest energy that is looked at, so no onset is given. A clear window, in which it stays under 1 just above the plasmon, is looked for only where the plasmon lies under 5 eV.", "At 633 nm, depending on the polarisation, it reflects 50% across c and 48% along c, a contrast of 2 points.", "The absorption of a small sphere of it in water has no strong, clear peak between 0.5 and 5 eV, but rises to 44 μm² per μm³ by 5 eV. The sphere's plasmon needs ε₁ near −3.5 and a small ε₂.", "From 0.40 eV to 1.88 eV, ε₁ is negative for one polarisation and positive for another, and that is the widest of several such stretches. But to count as hyperbolic it has to be larger in size than ε₂ in both, and no such range is 0.05 eV wide. Within that stretch it comes nearest at 0.52 eV, where ε is 19 + 52i across c and −53 + 66i along c."]}, "run_times": {"this_property": ["r²SCAN single point with independent-particle optics (6 atoms, 9×9×9 k-mesh, 94 bands, k·p interpolation between the k-points): 72 s on 4 vCPUs (AMD EPYC)."]}}